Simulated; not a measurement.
{"material": "amorphous SiO₂/largely crystalline HfO₂ with an oxide layer of Ce", "family": "dipole layers between amorphous silica and largely crystalline hafnia", "design": {"dopant": "Ce", "codopant": null, "share": 50}, "added_cations_1e14_per_cm2": {"Ce": 7.26}, "method": "Learned potentials made this structure. NEP89 quenched the two films, and PET-MAD relaxed them, and then, with every mass set to 25 u, melted the middle of the stack at 5000 K, held it at 3200 K for 4.5 ps, cooled it to 1400 K in 9 ps and then to 100 K, and relaxed it. r²SCAN at 500 eV (PAW, Γ point, dipole correction) then relaxed it for up to 12 steps, towards 0.12 eV/Å. Atoms tagged 0 stayed where the potentials put them, and those tagged 2 moved as one body. The undoped stacks' and crystalline oxides' values were calculated beforehand in the DFT code, with the same PAW files. A threshold shift is the vacuum step of a blank, which is the same stack with a layer of HfO₂, less this stack's.", "check_against_measurements": "This method missed its check: for six elements, differences between mean shifts were 0.32 V off, where 0.25 was allowed and predicting no change gives 0.44. That supports a large change's direction, and not its size. The other quantities are unchecked. No measured shift was compared for Ce.", "limits": "There is no silicon channel, gate metal or fixed charge, and the layer was put at the interface by hand. The potentials have no explicit long-range electrostatics. PET-MAD's energies favour large dipoles more than r²SCAN's do, so it probably exaggerates differences between layers. The slab's free faces can set its gap. The melt's height is fixed by an assumed volume for each oxide, which the added thickness mostly repeats.", "note": "This is one small glass. Its step scatters from glass to glass by 0.6 to 1.2 V, depending on the layer, so only the mean of many is a prediction. A state's shares are as the DFT code divides it among the atoms, and another division would give other shares.", "zero_of_the_shifts": "The blank only adds HfO₂ to HfO₂, which should shift nothing, yet its vacuum step lies 0.26 ± 0.05 V from that of the stack with no layer, for an unknown cause. So the zero of these shifts is unsure by about that much, and those from the blank were mostly more negative than the measured ones.", "threshold_shift_of_all_cells_V": {"mean": -0.481, "standard_error": 0.057, "cells": 124, "mean_from_the_stack_with_no_layer": -0.22}, "r2SCAN": {"vacuum_step_hafnia_less_silica_eV": -1.26, "slab_gap_eV": 1.399, "highest_filled_state_shares": {"O": 0.95, "Si": 0.0, "Hf": 0.05, "Ce": 0.0}, "lowest_empty_state_shares": {"O": 0.03, "Si": 0.0, "Hf": 0.0, "Ce": 0.97}, "threshold_shift_V": -0.635, "largest_force_left_eV_per_angstrom": 0.074, "dopants": {"Ce": {"effective_coordination_number": 5.34, "oxygen_bond_angstrom": 2.248, "share_of_its_oxygens_on_Si": 0.41, "share_of_its_oxygens_on_Hf": 0.45}}, "Si_O_Si_bridges": 42, "oxygens_on_one_Si": 12, "O_O_bonds": 0}, "structure_from_the_learned_potentials": {"cell_angstrom": [10.5, 10.5, 30.0], "elements": "O O O O Si Si O Si Si Si Si O O Si O O O O Si O O O Si O O O Si Si O Si Si Si Si O O O O Si O O O Si O Si O O O O Si O O O O O O Si Si O Si O O O O O Si O O O O Si O O Hf O O O O O O O O O O O O O O Hf O Hf O Hf O O Hf O O O O O Hf Hf O Hf O O O O O Hf O Hf Hf Hf O Hf O Hf O Hf O O O O O O Hf Hf Hf O Hf O O O Hf Hf Hf O O O O Hf Hf O O Ce Ce O O Ce Ce O O O Ce O O O O Ce O O O O O O Ce Ce", "tags": "111001101011111101001001001001000101011101111011100000110100111010100101112111121122211222112212121121212222222112221212121211122212112121121112111111111111111111111111", "positions_angstrom": [[1.318, 2.873, 10.459], [9.746, 7.296, 11.682], [0.893, 6.625, 13.588], [1.158, 9.436, 7.494], [10.282, 9.322, 8.3], [6.694, 6.405, 12.839], [0.982, 0.67, 18.975], [3.871, 9.848, 6.808], [0.771, 6.871, 12.007], [7.702, 5.45, 6.76], [4.283, 0.028, 9.61], [3.894, 7.347, 10.728], [0.74, 6.643, 16.188], [7.865, 3.821, 13.999], [1.64, 8.212, 11.637], [8.728, 8.689, 15.478], [6.388, 6.367, 6.56], [7.844, 1.057, 10.884], [8.786, 3.986, 9.153], [4.925, 8.612, 6.638], [10.212, 4.626, 9.428], [4.45, 1.598, 9.13], [5.206, 7.167, 7.321], [7.9, 8.991, 10.929], [5.641, 7.363, 8.886], [8.546, 9.056, 5.72], [4.23, 7.47, 14.372], [4.771, 2.083, 7.616], [7.656, 3.997, 6.025], [1.198, 4.431, 10.038], [1.164, 9.407, 5.882], [3.706, 4.853, 8.216], [9.131, 0.048, 6.123], [4.73, 5.033, 9.498], [3.899, 6.18, 7.281], [7.947, 3.614, 10.458], [9.299, 10.493, 7.753], [7.454, 2.516, 11.528], [7.658, 0.502, 14.6], [4.801, 8.383, 15.56], [9.624, 7.906, 7.84], [8.709, 8.418, 12.2], [3.122, 6.42, 14.916], [6.867, 10.236, 11.054], [5.804, 10.054, 9.832], [0.422, 7.996, 5.474], [3.38, 10.052, 10.938], [6.206, 6.324, 11.31], [5.134, 6.483, 10.131], [3.931, 3.467, 7.385], [6.352, 2.299, 7.484], [4.395, 0.877, 6.573], [0.125, 0.099, 5.417], [2.744, 9.601, 5.624], [2.054, 9.395, 17.164], [8.987, 10.109, 14.63], [9.46, 7.758, 6.204], [6.466, 3.429, 14.694], [7.792, 2.586, 6.831], [8.871, 6.288, 5.984], [8.972, 4.019, 15.123], [6.042, 10.282, 12.429], [5.941, 2.52, 12.041], [8.246, 1.367, 5.841], [3.227, 8.518, 11.607], [8.867, 2.793, 8.042], [1.27, 5.538, 11.253], [2.251, 5.004, 8.915], [7.91, 5.144, 8.365], [1.553, 6.0, 14.923], [3.472, 9.816, 8.396], [0.106, 9.773, 9.832], [1.725, 2.62, 18.678], [0.518, 2.688, 17.047], [1.507, 9.467, 24.581], [1.262, 1.332, 12.996], [3.422, 7.648, 19.078], [5.922, 5.748, 16.999], [3.178, 4.342, 18.824], [6.749, 5.969, 24.583], [6.512, 9.495, 17.192], [6.055, 0.816, 18.974], [1.821, 7.716, 22.764], [9.565, 9.472, 24.531], [9.561, 5.976, 24.538], [9.4, 9.633, 13.054], [8.517, 4.004, 18.826], [5.602, 0.719, 24.152], [4.352, 4.226, 22.571], [8.194, 5.972, 23.061], [5.771, 9.426, 20.611], [4.858, 7.609, 20.46], [4.352, 0.719, 22.566], [7.077, 4.221, 22.768], [7.073, 5.617, 18.822], [7.076, 0.72, 22.767], [3.265, 5.88, 20.976], [4.308, 5.979, 24.529], [8.469, 6.044, 20.592], [6.495, 7.611, 18.963], [5.606, 4.22, 24.155], [4.64, 0.696, 20.504], [7.076, 7.721, 22.77], [4.511, 4.057, 20.411], [1.825, 0.719, 22.764], [9.604, 0.72, 22.577], [9.563, 2.47, 24.532], [6.75, 9.471, 24.583], [1.822, 4.223, 22.758], [2.94, 9.468, 23.047], [4.308, 9.472, 24.52], [10.011, 0.773, 20.447], [2.078, 9.426, 19.334], [0.359, 0.718, 24.158], [9.603, 4.223, 22.578], [5.601, 7.72, 24.156], [3.602, 0.53, 14.895], [0.36, 4.219, 24.159], [10.348, 0.083, 15.393], [0.357, 7.718, 24.162], [3.57, 0.265, 18.858], [1.506, 5.965, 24.582], [0.516, 9.456, 20.744], [1.506, 2.472, 24.575], [8.466, 6.252, 17.34], [5.57, 1.696, 16.326], [7.251, 2.38, 19.433], [2.942, 5.97, 23.05], [8.192, 9.471, 23.06], [4.309, 2.471, 24.52], [9.837, 4.349, 20.457], [6.75, 2.47, 24.579], [3.253, 9.502, 20.995], [8.511, 2.543, 20.997], [8.194, 2.47, 23.058], [9.808, 7.828, 20.376], [2.941, 2.472, 23.045], [3.22, 2.39, 20.743], [0.458, 2.629, 20.406], [9.604, 7.717, 22.577], [0.526, 6.044, 20.793], [2.041, 6.058, 19.414], [7.27, 9.604, 19.145], [4.351, 7.719, 22.568], [1.303, 4.422, 15.136], [0.69, 0.851, 11.231], [6.863, 7.638, 16.352], [7.587, 7.72, 13.151], [0.86, 7.7, 18.902], [0.082, 8.768, 16.847], [1.923, 2.098, 15.149], [5.79, 2.468, 20.867], [3.054, 2.169, 17.105], [3.752, 8.391, 13.127], [4.309, 10.477, 16.819], [8.449, 9.416, 20.934], [7.652, 5.177, 13.149], [8.581, 0.833, 19.035], [5.905, 3.808, 18.703], [5.71, 1.361, 13.944], [5.481, 6.505, 13.913], [0.673, 4.587, 18.765], [8.371, 2.723, 12.884], [9.052, 8.646, 18.564], [3.751, 3.171, 14.738], [5.728, 5.739, 20.445], [4.862, 3.708, 16.452], [9.992, 4.625, 16.806]]}, "structure_after_r2SCAN": {"cell_angstrom": [10.5, 10.5, 30.0], "elements": "O O O O Si Si O Si Si Si Si O O Si O O O O Si O O O Si O O O Si Si O Si Si Si Si O O O O Si O O O Si O Si O O O O Si O O O O O O Si Si O Si O O O O O Si O O O O Si O O Hf O O O O O O O O O O O O O O Hf O Hf O Hf O O Hf O O O O O Hf Hf O Hf O O O O O Hf O Hf Hf Hf O Hf O Hf O Hf O O O O O O Hf Hf Hf O Hf O O O Hf Hf Hf O O O O Hf Hf O O Ce Ce O O Ce Ce O O O Ce O O O O Ce O O O O O O Ce Ce", "tags": "111001101011111101001001001001000101011101111011100000110100111010100101112111121122211222112212121121212222222112221212121211122212112121121112111111111111111111111111", "positions_angstrom": [[1.331, 2.793, 10.396], [9.89, 7.181, 11.58], [1.002, 6.496, 13.578], [1.158, 9.436, 7.494], [10.282, 9.322, 8.3], [6.883, 6.26, 12.72], [1.428, 0.408, 18.897], [3.871, 9.848, 6.808], [0.896, 6.762, 11.99], [7.702, 5.45, 6.76], [4.335, 0.01, 9.59], [4.057, 7.252, 10.822], [1.022, 6.383, 16.163], [8.141, 3.683, 13.937], [1.778, 8.1, 11.641], [9.038, 8.412, 15.338], [6.388, 6.367, 6.56], [7.928, 0.995, 10.759], [8.786, 3.986, 9.153], [4.925, 8.612, 6.638], [10.221, 4.595, 9.459], [4.45, 1.598, 9.13], [5.206, 7.167, 7.321], [8.036, 8.916, 10.787], [5.641, 7.363, 8.886], [8.546, 9.056, 5.72], [4.451, 7.36, 14.279], [4.771, 2.083, 7.616], [7.656, 3.997, 6.025], [1.221, 4.37, 10.018], [1.164, 9.407, 5.882], [3.706, 4.853, 8.216], [9.131, 0.048, 6.123], [4.765, 4.992, 9.467], [3.899, 6.18, 7.281], [7.957, 3.585, 10.449], [9.299, 10.493, 7.753], [7.536, 2.42, 11.463], [7.934, 0.28, 14.57], [5.113, 8.181, 15.488], [9.624, 7.906, 7.84], [8.847, 8.318, 12.05], [3.316, 6.338, 14.803], [6.986, 10.152, 10.94], [5.867, 10.038, 9.76], [0.422, 7.996, 5.474], [3.48, 9.98, 10.933], [6.41, 6.15, 11.188], [5.243, 6.407, 10.112], [3.931, 3.467, 7.385], [6.352, 2.299, 7.484], [4.395, 0.877, 6.573], [0.125, 0.099, 5.417], [2.744, 9.601, 5.624], [2.412, 9.159, 17.061], [9.245, 9.869, 14.543], [9.46, 7.758, 6.204], [6.808, 3.277, 14.74], [7.792, 2.586, 6.831], [8.871, 6.288, 5.984], [9.369, 3.833, 14.94], [6.247, 10.16, 12.36], [6.049, 2.418, 12.036], [8.246, 1.367, 5.841], [3.355, 8.453, 11.62], [8.867, 2.793, 8.042], [1.37, 5.4, 11.28], [2.251, 5.004, 8.915], [7.91, 5.144, 8.365], [1.783, 5.822, 14.83], [3.472, 9.816, 8.396], [0.139, 9.731, 9.84], [2.144, 2.362, 18.587], [0.944, 2.421, 16.924], [1.977, 9.168, 24.48], [1.466, 1.194, 12.949], [3.857, 7.368, 18.958], [6.23, 5.497, 16.955], [3.63, 4.071, 18.7], [7.219, 5.67, 24.483], [6.882, 9.202, 17.113], [6.5, 0.53, 18.893], [2.291, 7.418, 22.663], [10.034, 9.173, 24.43], [10.031, 5.677, 24.437], [9.586, 9.5, 12.919], [8.95, 3.722, 18.721], [6.072, 0.42, 24.051], [4.822, 3.928, 22.47], [8.664, 5.674, 22.961], [6.225, 9.136, 20.527], [5.281, 7.336, 20.361], [4.821, 0.421, 22.465], [7.547, 3.922, 22.667], [7.488, 5.344, 18.743], [7.546, 0.422, 22.667], [3.707, 5.591, 20.861], [4.777, 5.68, 24.428], [8.918, 5.764, 20.463], [6.914, 7.331, 18.87], [6.075, 3.922, 24.054], [5.084, 0.403, 20.408], [7.545, 7.422, 22.669], [4.953, 3.772, 20.321], [2.294, 0.42, 22.663], [10.074, 0.422, 22.477], [10.033, 2.172, 24.432], [7.22, 9.172, 24.483], [2.292, 3.924, 22.657], [3.409, 9.17, 22.947], [4.778, 9.173, 24.42], [10.453, 0.489, 20.354], [2.499, 9.134, 19.237], [0.829, 0.42, 24.058], [10.073, 3.924, 22.478], [6.071, 7.421, 24.055], [3.935, 0.345, 14.799], [0.83, 3.921, 24.058], [10.627, -0.179, 15.285], [0.827, 7.419, 24.061], [4.01, -0.046, 18.768], [1.976, 5.667, 24.481], [0.963, 9.171, 20.639], [1.976, 2.174, 24.474], [8.796, 5.945, 17.205], [5.93, 1.431, 16.266], [7.692, 2.087, 19.347], [3.412, 5.672, 22.95], [8.662, 9.172, 22.959], [4.779, 2.173, 24.419], [10.286, 4.067, 20.357], [7.22, 2.172, 24.478], [3.71, 9.183, 20.884], [8.97, 2.246, 20.889], [8.664, 2.172, 22.957], [10.258, 7.535, 20.285], [3.411, 2.173, 22.945], [3.671, 2.101, 20.611], [0.905, 2.361, 20.312], [10.074, 7.419, 22.477], [0.982, 5.751, 20.699], [2.476, 5.782, 19.302], [7.696, 9.314, 19.061], [4.821, 7.42, 22.467], [1.645, 4.228, 15.008], [0.744, 0.802, 11.218], [7.19, 7.362, 16.244], [7.732, 7.61, 13.003], [1.285, 7.417, 18.802], [0.425, 8.544, 16.739], [2.285, 1.906, 15.065], [6.243, 2.19, 20.777], [3.456, 1.896, 17.044], [3.908, 8.371, 13.136], [4.691, 10.215, 16.734], [8.907, 9.125, 20.825], [7.851, 5.063, 13.133], [9.029, 0.537, 18.933], [6.343, 3.522, 18.612], [5.978, 1.206, 13.913], [5.635, 6.357, 13.747], [1.1, 4.315, 18.651], [8.517, 2.568, 12.783], [9.466, 8.342, 18.452], [4.11, 2.972, 14.705], [6.164, 5.456, 20.356], [5.218, 3.474, 16.471], [10.335, 4.357, 16.722]]}, "run_times": ["melt and quench of 2 cells with the learned potential PET-MAD, 64 runs (168 atoms): 2,114 to 5,692 s each on 4 vCPUs (AMD EPYC, Intel Xeon).", "r²SCAN relaxation, 128 runs (168 atoms): 595 to 18,327 s each on 16 vCPUs (AMD EPYC, Intel Xeon).", "HSE06 single point, 4 runs (168 atoms): 548 to 1,435 s each on 16 vCPUs (AMD EPYC, Intel Xeon)."]}